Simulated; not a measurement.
{"formula": "Sc2InS4", "space_group": "Fd-3m", "property": "Bader charges", "method": {"name": "r²SCAN, with Bader's analysis of the density", "program": "our DFT code", "known_error": "In our tests on over 100 crystals, our DFT code's and VASP's mean charges of an element differed by 0.01 e in the median, and by about 0.3 e at most, in perchlorates, where our DFT code's match a calculation with all the electrons."}, "notes": ["A Bader charge is not an oxidation state: in a salt it's usually smaller, and in an alloy it also counts how the atoms share the space.", "Our own script averages the atoms' charges, and gives any maximum of the density on a bond between two like atoms of a non-metal or metalloid to those atoms.", "Electrons between the atoms, as in an electride, count as an atom's unless the density has a maximum there."], "values": {"mean_charges_e": {"Sc": 1.84, "In": 1.21, "S": -1.22}, "mean_basin_volumes_Å3": {"Sc": 10.4, "In": 21.4, "S": 29.0}}, "structure": {"origin_choice": 2, "cell": {"a": 10.817}, "sites": [["Sc", "16c", 0, 0, 0], ["In", "8b", 0.375, 0.375, 0.375], ["S", "32e", 0.2396, 0.2396, 0.2396]], "relaxed_in": "r²SCAN", "starting_structure": "a calculated one from the Alexandria database"}, "ground_state": {"method": "r²SCAN", "program": "our DFT code", "energy_above_hull_meV_per_atom": 59, "magnetic_order": "none"}, "run_times": {"this_property": ["Our DFT code, r²SCAN single point with Bader charges (14 atoms, 7×7×7 k-mesh): 20 s on 4 vCPUs (AMD EPYC)."]}}